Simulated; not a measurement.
{"formula": "CuO", "space_group": "P4_2/mmc", "property": "the optical frequencies, with the atoms that move in each", "method": {"name": "lattice dynamics at Γ, starting from the crystal as relaxed in vdW-DF2", "program": "VASP 6.6.1", "run_in": "vdW-DF2", "as_run": ["VASP calculated the vibrations at Γ from displacements in vdW-DF2, for the relaxed crystal."], "in_general": "The harmonic frequencies at the zone centre of the primitive cell are calculated in the ground state's own method and magnetic order, for a metal or an insulator. They leave out the longitudinal shift, anharmonicity and the rest of the zone, so they can't show that a crystal is stable. Against 15 or more crystals' measurements, r²SCAN's and HSE06's highest frequency was typically 2 or 3% off, more if soft. Our DFT code gives the force constants, or VASP the forces on displaced atoms, from which our own scripts take them. The scripts impose the crystal's symmetry and the acoustic sum rule, and find the modes."}, "notes": ["VASP calculated the vibrations at Γ from displacements in vdW-DF2, for the relaxed crystal."], "structure": {"cell": {"a": 3.018, "c": 5.266}, "sites": [["Cu", "2c", 0, 0.5, 0], ["O", "2e", 0, 0, 0.25]], "relaxed_in": "vdW-DF2", "starting_structure": "a measured one from the Crystallography Open Database"}, "values": {"lowest_optical_vibration_at_Γ_in_cm⁻¹": 169, "highest_vibration_at_Γ_without_the_longitudinal_shift_in_cm⁻¹": 490}, "notes_on_the_results": {"notes": ["Optical vibrations at Γ in cm⁻¹, each with the element that has the largest share of its kinetic energy: 169 (×2, 96% Cu), 261 (×2, 100% O), 266 (100% Cu), 420 (×2, 76% O), 441 (80% O), 490 (100% O).", "Each element's frequency in cm⁻¹, if one of its atoms moved in every primitive cell, all in step, with the other atoms held, as a root mean square over sites and directions: Cu 204 and O 365. That leaves out the forces between an atom and its own copies, the nearest 3.0 Å away, so an atom that moved alone could be far faster. The root mean square of all the frequencies at Γ, with the three acoustic ones as zero, is 296 cm⁻¹."]}, "run_times": {"this_calculation": ["VASP, vdW-DF2 forces in one displaced cell for Γ phonons, 7 runs (4 atoms, 4,050 k-points): 3.3 to 10 min each on 16 vCPUs, summing to 39 min."]}}